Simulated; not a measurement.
{"formula": "PbFe(BO3)2", "space_group": "R-3", "property": "optical response and colour of a metal", "method": {"name": "r²SCAN+U (U = 2.5 eV on Fe)", "program": "dft", "known_error": "In our tests on 21 metals, its reflectance near 633 nm missed the measured one by 4 percentage points in the median, but by 19 to 28 in copper, TiN and AuAl₂, and in an earlier test by 38 in VN."}, "notes": ["The spectrum is that of independent particles, without local fields or spin–orbit coupling. The free electrons' damping isn't calculated, but taken as 0.1 eV. The transitions between bands are smeared by 0.1 eV, and their lifetimes, which would smooth peaks and dips, are left out.", "A reflectance is a flat surface's at normal incidence, and the colour is that of its mirror reflection in daylight. They and ε are means over polarisations. The film is free-standing and has that mean ε, and the sunlight is AM1.5G. The sphere is far smaller than the wavelength, and a value for a range is a mean over photon energy. The dip is the lowest clear local minimum from 390 to 750 nm, and its place is only rough.", "These are the figures of the magnetic order that is given, and can change much with that order. The plasma energy and colour can be far off if the moments are false.", "The remaining notes are on the crystal's structure and ground state.", "r²SCAN+U can choose the wrong magnetic order, or give one to a crystal that really has none."], "caution": "Some of these results are doubtful; see the notes after them.", "values": {"unscreened_plasma_energy_of_free_electrons_eV": null, "polarisation_of_plasmon_and_onset": "none, as they are those of the mean ε", "lowest_plasmon_eV": null, "interband_onset_eV": 1.25, "reflectance_percent": {"450 nm": 14, "550 nm": 25, "633 nm": 28, "650 nm": 27}, "permittivity_at_633_nm": {"ε1": 6.1, "ε2": 6.0}, "dip_in_reflectance": {"wavelength_nm": 470, "reflectance_percent": 13}, "interband_ε2": {"0.5 eV": 0.0, "0.75 eV": 0.0, "1 eV": 0.0, "1.25 eV": 0.97, "1.5 eV": 4.4, "2 eV": 6.3, "3 eV": 2.9, "5 eV": 2.4}, "colour_CIELAB": {"L*": 56, "a*": 3, "b*": 20, "C*": 20}, "sunlight_absorbed_by_an_opaque_piece_percent": 77, "daylight_through_a_10_nm_film_percent": 60, "width_of_hyperbolic_range_eV": 0.0, "absorption_of_a_small_sphere_in_water_um2_per_um3": {"400 to 700 nm": 14, "700 to 1350 nm": 2.7}, "mean_interband_ε2_from_800_to_2500_nm": 1.0}, "structure": {"cell": {"a": 4.867, "c": 15.722}, "sites": [["Pb", "3a", 0, 0, 0], ["Fe", "3b", 0, 0, 0.5], ["B", "6c", 0, 0, 0.2407], ["O", "18f", 0.0321, 0.4072, 0.909]], "relaxed_in": "r²SCAN+U (U = 2.5 eV on Fe)", "starting_structure": "a calculated one from the Alexandria database"}, "ground_state": {"method": "r²SCAN+U", "program": "dft", "energy_above_hull_meV_per_atom": 54, "magnetic_order": "ferromagnetic"}, "notes_on_the_results": {"notes": ["In this method it is a semimetal, whose few free carriers depend on how the Fermi level is smeared. Their plasma energy comes out about 0.4 eV (0.5 across c and 0.3 along c), which is too rough to count as a value, and the plasmon gets none either.", "Up to 8 eV, the mean ε₂ of the transitions between bands has local peaks of 6.7 at 2.1 eV, 3.8 at 3.2 eV, 2.4 at 5.0 eV and 3.5 at 6.2 eV. It first reaches 1 at 1.25 eV.", "At 633 nm, depending on the polarisation, it reflects 27% across c and 29% along c, a contrast of 2 points.", "Between 0.5 and 5 eV, a small sphere of it in water absorbs with its most prominent peak at 2.32 eV, where its cross-section for each volume is 21 μm² per μm³ and ε is 2.1 + 4.4i. The sphere's plasmon needs ε₁ near −3.5 and a small ε₂.", "The remaining notes are on the crystal's structure and ground state.", "The Fe ions lie on a symmetry axis and, by a rough count from the net moment, may have their d level partly filled, and no run started from a Jahn–Teller distortion that alternates from ion to ion. So r²SCAN+U could have missed a gap that needs such a distortion, or an order of the orbitals or charges.", "The crystal comes out as a metal with its U, which suits insulators: a U favours moments, and an order of charges or orbitals that would open a gap can be missed."]}, "run_times": {"this_property": ["r²SCAN+U single point with independent-particle optics (10 atoms, 800 k-points, 81 bands, k·p interpolation between the k-points, spin-polarised): 88 s on 16 vCPUs (Intel Xeon)."]}}